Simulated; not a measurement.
{"formula": "NaTlZn2F6", "space_group": "P4/mmm", "property": "effective masses", "method": {"name": "r²SCAN without spin–orbit coupling or phonons, as the bare bands' conductivity masses, averaged over each edge's carriers at 300 K", "program": "The DFT code and BoltzTraP2 26.3.1", "known_error": "In our tests against HSE06 with spin–orbit coupling, r²SCAN's mean masses were 8% off for the electrons of 12 semiconductors and 13% off for the holes of nine, which were mostly too light."}, "notes": ["A carrier's mass is the harmonic mean over directions.", "The distance to the next band is the least at one k-point, among the states within 0.1 eV of the edge.", "Spin–orbit coupling on its heavy atoms can change the masses markedly.", "Values are capped at 50 mₑ. A heavier mass is only rough, and the interpolation's noise can make it far too light.", "The remaining notes are on the crystal's structure and ground state.", "Without spin–orbit coupling, the gap in r²SCAN of a halide of Tl or Pb is typically about 10% too narrow."], "values": {"electron_mass_mₑ": 0.61, "electron_masses_by_direction_mₑ": {"in the ab plane": 0.61, "along c": 0.59}, "electron_density_of_states_mass_mₑ": 0.6, "effective_density_of_conduction_states_at_300_K_per_cm3": 1.2e+19, "conduction_bottom_at": "Z", "distance_to_the_next_conduction_band_eV": 1.75, "hole_mass_mₑ": 1.6, "hole_masses_by_direction_mₑ": {"in the ab plane": 1.1, "along c": "over 50"}, "hole_density_of_states_mass_mₑ": 4.5, "effective_density_of_valence_states_at_300_K_per_cm3": 2.4e+20, "valence_top_at": "R", "distance_to_the_next_valence_band_eV": 0.1}, "structure": {"cell": {"a": 4.047, "c": 8.088}, "sites": [["Na", "1a", 0, 0, 0], ["Tl", "1b", 0, 0, 0.5], ["Zn", "2h", 0.5, 0.5, 0.2445], ["F", "1c", 0.5, 0.5, 0], ["F", "1d", 0.5, 0.5, 0.5], ["F", "4i", 0, 0.5, 0.2341]], "relaxed_in": "r²SCAN", "starting_structure": "a calculated one, made by putting other elements into a structure from the Materials Project or the Crystallography Open Database and relaxing it with the learned potential PET-OMat"}, "ground_state": {"method": "r²SCAN", "program": "dft", "energy_above_hull_meV_per_atom": 36, "magnetic_order": "none"}, "notes_on_the_results": {"notes": ["Holes, whose edge lies at R: 1.08 mₑ in the ab plane and 170 along c, with a harmonic mean of 1.61. Their density-of-states mass, with all bands and valleys, is 4.54 mₑ. At the edge's own wavevector, the next band lies 0.68 eV lower. Among the states within 0.1 eV of the edge, that vertical distance falls to about 0.10 eV."]}, "run_times": {"this_property": ["r²SCAN single point with band energies, 2 runs (10 atoms, 64 k-points): 5 s (bands at 50 k-points) and 7 s (bands at 1 k-point) on 4 vCPUs.", "r²SCAN single point with band energies, 4 runs (10 atoms, 64 k-points): from 3 s (bands at 249 k-points) to 9 s (bands at 320 k-points) on 16 vCPUs, summing to 23 s.", "BoltzTraP2, band interpolation and Boltzmann transport (10 atoms, 4 bands, 483 irreducible k-points): 4 s on 4 vCPUs (AMD EPYC).", "Together these used 7.2 vCPU-minutes."]}}